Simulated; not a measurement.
{"step": "H in a bond of the channel → H on the interface's O, in a cell of charge +1", "site": "one of the stack's own O atoms", "place": "0.8 Å into the Ge from interface 2, Ge(001) under GeO₂", "stack": "GeO₂ on Ge(001)", "series": ["a proton that crosses the interface in a stack of GeO₂ on Ge(001)"], "model": "The clean cell has 193 atoms and is 11.4 × 11.4 Å in the plane. It repeats 18 Å of Ge and 11 Å of amorphous GeO₂, with no vacuum. In the plane the Ge has r²SCAN's lattice constant (a = 5.677 Å). The film is one small, fully bonded network of about 3.6 g/cm³, which stands in for the glass. The channel's atoms with one, two and three bonds to O number 4, 4 and 0 at interface 1, and 1, 4 and 3 at interface 2. The cell is one of 48 networks that were annealed by switching bonds under a model of springs, with six H atoms on chosen sorts of site. The learned potential PET-MAD relaxed the lowest, and r²SCAN chose among eight for a low energy, a clean gap, a small field in the channel and a usual density. The cell was aged until 47 anneals and pushes with PET-MAD proposed nothing that r²SCAN put 0.01 eV lower. r²SCAN then relaxed its atoms and its period. A real interface has many local structures, and this is only one.", "method": "Plane-wave PAW DFT in our DFT code, with waves that fade out about a cutoff of 510 eV and end at 561, the one k-point (¼, ¼, ¼) and 0.01 eV of Gaussian smearing. A model of springs sketched routes for this step, with its possible partners and the sides from which they meet. A learned potential followed those, and proposed 3 routes. The meta-GGA r²SCAN took a single point at each one's top, and relaxed the ends of each, with all atoms free in a fixed lattice. It ran a climbing-image nudged elastic band of five inner images on 2 of them, and the one with about the lowest top is given, with a preference for the named bonds and for low ends. The screened hybrid HSE06 then relaxed that route's ends and band again. The values in the double range-separated hybrid HISS are single points on HSE06's structures. A charge's periodic images are removed by this study's own solution of Komsa and Pasquarello's model for layered dielectrics. A band edge is the bulk's in the same functional, lined up by the potential in its layer. Every functional's start, top and end were solved with a search for lower electronic states. This is one step at one site of one model, and another mechanism can be lower. The energies have no vibrations, tunnelling or temperature.", "known_errors": "Against 10 measured activation energies of H₂'s reaction with dangling bonds and of the H's loss, with zero-point terms, HSE06 was 0.35 eV off on average (16% of their size). That missed our marks, but beat predicting no change between like cases. The others' mean misses were: HISS 0.36 eV (17%), r²SCAN 0.39 eV (18%). At the Si and Ge of a channel, its barriers counted from H₂ in the gas were on average 0.33 eV too low (21%), and its energies to free an H atom 0.48 eV too high (18%). Some of the measured barriers count from H₂ dissolved in the oxide, which could move that first error by 0.1 eV (6%) either way. Those are all in Si, SiGe, SiC or SiO₂, and no other material's, passivant's or step's energy was checked. In 162 cases drawn at random, a wider search from another seed found a top over 0.1 eV lower in r²SCAN for 11, by up to 1.05 eV (65% of its barrier). In 124 cases, VASP's r²SCAN barrier on the same structures differed by 0.01 eV on average (0.9%).", "notes": ["In HSE06 H194 starts on Ge14 alone, and not midway in a bond.", "The two paths differ in whether Ge8–O178 and Ge8–H194 change, so some of the functionals' spread may come from that."], "conventions": "The reaction energy is the end's less the start's. Each is this route's own local minimum, with the reactants or the products side by side, and their lowest form can lie well under it. Atoms keep their numbers in the clean stack, but for added ones and the site's own H, which follow those, and z runs across the layers. Each near atom is given in one periodic image, so a bond may cross the cell's edge. An IAO charge is an atom's charge in our DFT code's intrinsic atomic orbitals. This thin cell's gap is wider than the bulk's, so it can hold a carrier on atoms that it would leave in a thick layer.", "bonds_in_HSE06": {"broken": ["Ge8–O178", "Ge14–H194"], "formed": ["Ge8–Ge14", "O174–H194"]}, "barrier_eV": {"HSE06": 1.24, "HISS": 1.34, "r²SCAN": 1.15}, "reverse_barrier_eV": {"HSE06": 2.27, "HISS": 2.44, "r²SCAN": 2.14}, "reaction_energy_eV": {"HSE06": -1.03, "HISS": -1.1, "r²SCAN": -0.99}, "agreement_of_the_functionals": {"spread_of_the_barrier": "0.19 eV, or 15% of HSE06's barrier", "all_give_the_reaction_energy_one_sign": true}, "paths": {"HSE06": {"distance_along_it_angstrom": [0.0, 0.89, 1.67, 2.71, 3.41, 4.26, 4.96], "uncorrected_energy_eV": [0.0, 0.07, 0.19, 1.24, -0.38, -0.9, -1.05], "lengths_angstrom": {"Ge8–Ge14": [3.57, 3.31, 3.27, 2.75, 2.51, 2.45, 2.45], "Ge8–O178": [2.05, 2.79, 3.06, 3.25, 3.45, 3.56, 3.54], "Ge8–H194": [2.11, 1.78, 1.69, 1.78, 2.15, 2.4, 2.44], "Ge14–H194": [1.54, 1.6, 1.62, 1.79, 2.36, 3.03, 3.43], "O174–H194": [2.85, 2.73, 2.46, 1.47, 0.97, 0.97, 0.98]}}, "r²SCAN": {"distance_along_it_angstrom": [0.0, 0.66, 1.25, 1.84, 2.59, 3.33, 4.06], "uncorrected_energy_eV": [0.0, 0.08, 0.45, 1.15, -0.4, -0.85, -1.01], "lengths_angstrom": {"Ge8–Ge14": [3.3, 3.3, 3.03, 2.74, 2.5, 2.45, 2.45], "Ge8–H194": [1.74, 1.7, 1.72, 1.78, 2.19, 2.39, 2.44], "Ge14–H194": [1.61, 1.62, 1.62, 1.79, 2.42, 3.0, 3.43], "O174–H194": [2.74, 2.54, 2.11, 1.49, 0.97, 0.98, 0.99]}}}, "hydrogen's_vibrations_in_r²SCAN": {"moving_atoms_with_all_others_held": ["H194"], "harmonic_modes_per_cm": {"start": [533, 604, 1836], "top": ["1003i", 596, 1288], "end": [686, 1169, 3260]}, "zero_point_energy_to_add_eV": {"barrier": {"H": -0.067, "D": -0.048}, "reverse_barrier": {"H": -0.2, "D": -0.142}, "reaction_energy": {"H": 0.133, "D": 0.094}}}, "rates": {"about": "Estimates as (kT/h) exp(−barrier/kT), with any zero-point term above, and with no entropy or tunnelling. They are for atoms that already lie as at that end, so the supply of a reactant isn't in them. A barrier under 0.15 eV has none, nor has a path with no top between its ends, or an end that is held or that lies over a dip. The isotope ratio is from the harmonic partition functions of the modes above. An error of 0.1 eV is a factor of 18 at 125 °C, and of 6 at 400 °C.", "forward at 125 °C": {"log10_per_second": {"HSE06": -1.9, "HISS": -3.2, "r²SCAN": -0.8}, "spread_in_decades": 2.4, "rate_over_that_with_D_for_every_moving_H": 2.0}, "forward at 400 °C": {"log10_per_second": {"HSE06": 4.4, "HISS": 3.6, "r²SCAN": 5.0}, "spread_in_decades": 1.4, "rate_over_that_with_D_for_every_moving_H": 1.7}, "reverse at 125 °C": {"log10_per_second": {"HSE06": -13.3, "HISS": -15.4, "r²SCAN": -11.6}, "spread_in_decades": 3.8, "rate_over_that_with_D_for_every_moving_H": 5.5}, "reverse at 400 °C": {"log10_per_second": {"HSE06": -2.4, "HISS": -3.6, "r²SCAN": -1.4}, "spread_in_decades": 2.2, "rate_over_that_with_D_for_every_moving_H": 2.8}}, "electrons_in_HSE06": {"gap of Ge, eV": 0.67, "start": {"iao_charges": {"H194": -0.1, "Ge8": 1.15, "Ge14": 0.07, "O174": -0.79}}, "top": {"iao_charges": {"H194": 0.19, "Ge8": 1.0, "Ge14": -0.12, "O174": -0.78}}, "end": {"iao_charges": {"H194": 0.4, "Ge8": 0.85, "Ge14": -0.1, "O174": -0.7}}}, "ends_in_HSE06": {"start": [{"atom": "H194", "bonds_angstrom": {"Ge14": 1.542}}, {"atom": "Ge8", "bonds_angstrom": {"O174": 1.754, "O143": 1.791, "O178": 2.047, "Ge11": 2.506}, "bond_angles_degrees": [79.7, 105.1, 106.9, 109.5, 117.5, 128.2]}, {"atom": "Ge14", "bonds_angstrom": {"H194": 1.542, "Ge23": 2.444, "Ge5": 2.457, "Ge22": 2.459}, "bond_angles_degrees": [102.8, 103.0, 110.6, 112.1, 112.1, 115.8]}, {"atom": "O174", "bonds_angstrom": {"Ge8": 1.754, "Ge7": 1.825}, "bond_angles_degrees": [140.5]}], "end": [{"atom": "H194", "bonds_angstrom": {"O174": 0.981}}, {"atom": "Ge8", "bonds_angstrom": {"O143": 1.754, "O174": 1.981, "Ge14": 2.453, "Ge11": 2.483}, "bond_angles_degrees": [99.1, 100.9, 109.2, 110.3, 114.2, 120.2]}, {"atom": "Ge14", "bonds_angstrom": {"Ge8": 2.453, "Ge5": 2.459, "Ge23": 2.472, "Ge22": 2.481}, "bond_angles_degrees": [104.3, 108.7, 109.1, 110.5, 112.0, 112.1]}, {"atom": "O174", "bonds_angstrom": {"H194": 0.981, "Ge7": 1.97, "Ge8": 1.981}, "bond_angles_degrees": [106.3, 108.6, 135.1]}]}, "near_atoms_in_HSE06_angstrom": {"start": {"H194": [1.21, 0.57, 0.43], "O174": [0.29, -1.63, -1.13], "Ge8": [1.85, -0.84, -1.0], "Ge14": [0.24, 1.57, 1.1], "Ge23": [-1.16, 0.12, 2.48], "Ge7": [-0.84, -2.67, -0.14], "O143": [1.82, 0.7, -1.92], "Ge15": [-2.53, -1.37, 1.08], "Ge5": [-1.09, 2.95, -0.44], "O162": [-1.93, 0.04, -2.81], "O154": [-2.48, 2.13, -1.17], "Ge11": [3.3, -1.45, 0.94], "O160": [-0.15, 3.62, -1.77], "Ge22": [1.75, 2.97, 2.45], "Ge123": [-2.84, 1.55, -2.77], "H102": [-4.06, -0.43, -1.7], "Ge16": [0.42, -4.17, 1.26], "Ge130": [2.69, 0.29, -3.4], "Ge113": [-1.76, -1.39, -3.8], "O178": [2.92, -1.37, -2.66], "O191": [-0.13, -1.76, -4.35], "Ge111": [-1.89, -3.99, -1.89], "O173": [-2.44, -2.8, -3.05], "H101": [2.85, -4.32, -0.71], "Ge128": [4.22, -2.72, -2.73]}, "top, those over 0.1 Å from the start": {"H194": [0.0, 0.0, 0.0], "O174": [0.11, -1.26, -0.75], "Ge8": [1.68, -0.31, -0.48], "Ge14": [0.18, 1.5, 0.96], "Ge7": [-0.93, -2.63, -0.04], "O143": [2.0, 0.65, -1.89], "Ge15": [-2.64, -1.4, 1.17], "Ge22": [1.76, 2.88, 2.36], "H102": [-3.96, -0.43, -1.66], "Ge130": [2.73, 0.16, -3.43], "O178": [3.0, -1.53, -3.18], "Ge128": [4.27, -2.71, -2.88]}, "end, those over 0.1 Å from the start": {"H194": [-0.56, -0.71, -1.46], "O174": [0.04, -1.26, -0.91], "Ge8": [1.52, -0.07, -0.35], "Ge14": [0.26, 1.54, 0.98], "Ge7": [-1.03, -2.66, -0.03], "O143": [1.95, 0.66, -1.89], "Ge15": [-2.67, -1.34, 1.18], "Ge11": [3.22, -1.36, 0.93], "Ge130": [2.72, 0.14, -3.39], "O178": [2.96, -1.57, -3.22], "Ge128": [4.25, -2.72, -2.88]}}, "other_routes_in_r²SCAN": ["Its top lies 0.02 eV over the given one's."], "run_times": ["r²SCAN relaxation in our DFT code (193 atoms): 119 s on 16 vCPUs (AMD EPYC).", "r²SCAN single point with a search for lower states in our DFT code, 4 runs (193 to 194 atoms): 159 to 197 s each on 16 vCPUs (AMD EPYC).", "sketches of the reaction's routes from a model of springs: 4 s on 2 vCPUs (AMD EPYC).", "searches for saddles and their ends with a learned potential, and not DFT (194 atoms): 17 s on one shared H100.", "r²SCAN single point in our DFT code, 3 runs (194 atoms): 71 to 157 s each on 16 vCPUs (AMD EPYC, Intel Xeon).", "r²SCAN relaxation of a reaction's end in our DFT code, 6 runs (194 atoms): 105 to 277 s each on 16 vCPUs (AMD EPYC, AMD EPYC 9755, Intel Xeon, Intel Xeon 6975P-C).", "r²SCAN elastic band in our DFT code, 2 runs (194 atoms): 445 to 1,579 s each on 32 vCPUs (AMD EPYC, Intel Xeon).", "HSE06 relaxation in our DFT code (193 atoms): 317 s on 32 vCPUs (AMD EPYC).", "HSE06 single point with a search for lower states in our DFT code (193 atoms): 48 s on one H200.", "HSE06 relaxation of a reaction's end in our DFT code, 2 runs (194 atoms): 290 to 714 s each on 32 vCPUs (AMD EPYC, Intel Xeon).", "HSE06 elastic band in our DFT code (194 atoms): 3,578 s on 32 vCPUs (AMD EPYC).", "HSE06 single point with a search for lower states in our DFT code, 3 runs (194 atoms): 43 to 44 s each on one H100.", "HISS single point with a search for lower states in our DFT code, 3 runs (194 atoms): 57 to 59 s each on one H100.", "HISS single point with a search for lower states in our DFT code (193 atoms): 60 s on one H200.", "r²SCAN displacements of hydrogen in our DFT code, 3 runs (194 atoms): 236 to 478 s each on 16 vCPUs (Intel Xeon)."]}